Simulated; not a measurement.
{"formula": "CrPN3", "space_group": "Amm2", "property": "Bader charges", "method": {"name": "r²SCAN, with Bader's analysis of the density", "program": "our DFT code", "known_error": "In our tests on over 100 crystals, our DFT code's and VASP's mean charges of an element differed by 0.01 e in the median, and by about 0.3 e at most, in perchlorates, where our DFT code's match a calculation with all the electrons."}, "notes": ["Sites are numbered by element in the order of the structure's list, and are given only where an element's atoms differ by 0.05 e or more.", "A Bader charge is not an oxidation state: in a salt it's usually smaller, and in an alloy it also counts how the atoms share the space.", "Our own script averages the atoms' charges, and gives any maximum of the density on a bond between two like atoms of a non-metal or metalloid to those atoms.", "Electrons between the atoms, as in an electride, count as an atom's unless the density has a maximum there.", "The remaining notes are on the crystal's structure and ground state.", "r²SCAN can give a metal moments that are too large, or that the real one lacks, and can choose the wrong order."], "caution": "The crystal's structure or ground state is in some doubt; see the notes after the results.", "structure": {"cell": {"a": 2.742, "b": 5.22, "c": 8.365}, "sites": [["Cr", "2a", 0, 0, 0], ["P", "2b", 0.5, 0, 0.3422], ["N", "2a", 0, 0, 0.227], ["N", "4e", 0.5, 0.2407, 0.9447]], "relaxed_in": "r²SCAN", "starting_structure": "a calculated one from the Alexandria database"}, "values": {"mean_charges_e": {"Cr": 1.8, "P": 3.6, "N": -1.8}, "charges_of_unlike_sites_e": {"N1": -1.97, "N2": -1.71}, "mean_basin_volumes_Å3": {"Cr": 8.3, "P": 3.5, "N": 15.5}}, "ground_state": {"method": "r²SCAN", "program": "our DFT code", "energy_above_hull_meV_per_atom": 157, "magnetic_order": "antiferromagnetic"}, "notes_on_the_results": {"notes": ["The basins leave out 3% of the cell, where the density is under 0.001 electrons per bohr³.", "The remaining notes are on the crystal's structure and ground state.", "Against the structure on which the magnetic orders were first compared, the lowest one's relaxation strains the crystal by up to 1.5% and shifts atoms by up to 0.05 Å."]}, "run_times": {"this_property": ["Our DFT code, r²SCAN single point with Bader charges (10 atoms, 720 k-points, spin-polarised): 23 s on 16 vCPUs (Intel Xeon)."]}}